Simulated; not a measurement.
{"formula": "AlCr4Se8", "space_group": "F-43m", "property": "surface energy and work function", "of": {"face": "(1 0 0)", "termination": "2 Se, with Cr2Se2 at 0.15 Å beneath it as cut"}, "method": {"name": "r²SCAN on a slab", "program": "dft", "known_error": "In our r²SCAN tests on four faces of Fe and Ni, work functions were 0.25 to 1.0 eV too low, and Fe's mean surface energy matched measurement; other magnets' are untested."}, "notes": ["The slab was started in the crystal's magnetic order, and no other was tried at the face.", "The surface stress is rough: in our test on one face of a metal, it went from 0.8 to 1.9 N/m with the mesh and the thickness.", "The moments are sizes, for each element's outermost atoms, however deep those lie. Each is within a sphere whose radius is about 0.4 of its atom's shortest bond, so a change in that bond at the face changes the value by that alone.", "The cut breaks 7.4 Cr–Se (2.60 Å) bonds per nm², for the two new faces together.", "The slab is bare and stoichiometric. A learned potential (PET-OMat) chose its cut and starting positions, from which r²SCAN relaxed it. A reconstruction may have been missed, and no other thickness was tried.", "The remaining notes are on the crystal's structure and ground state.", "Without a U, r²SCAN can turn an insulating sulfide or selenide with moments into a metal, as r²SCAN did GaV₄S₈ in our tests, though most such metals had no gap in HSE06 either.", "r²SCAN can give a metal moments that are too large, or that the real one lacks, and can choose the wrong order."], "caution": "Some of these results are doubtful; see the notes after them.", "values": {"surface_energy_J_per_m2": 0.31, "work_function_eV": 5.56, "tensile_surface_stress_averaged_over_directions_N_per_m": 0.9, "outer_atoms_move_out_from_slab_middle_A": {"Se": 0.07}, "moment_within_spheres_of_topmost_atoms_μB": {"Cr": 2.8}, "their_moment_within_spheres_in_the_crystal_μB": {"Cr": 2.85}}, "structure": {"cell": {"a": 10.41}, "sites": [["Al", "4a", 0, 0, 0], ["Cr", "16e", 0.3824, 0.3824, 0.3824], ["Se", "16e", 0.1334, 0.1334, 0.1334], ["Se", "16e", 0.6201, 0.6201, 0.6201]], "relaxed_in": "r²SCAN", "starting_structure": "a calculated one, made by putting other elements into a structure from the Materials Project or the Crystallography Open Database and relaxing it with the learned potential PET-OMat", "slab": {"atoms": 26, "thickness_A": 10.4, "surface_cell": {"a": 7.36, "b": 7.36, "gamma": 90.0}}}, "ground_state": {"method": "r²SCAN", "program": "dft", "energy_above_hull_meV_per_atom": 11, "magnetic_order": "ferromagnetic"}, "notes_on_the_results": {"notes": ["The atoms of so soft a crystal can stay where the learned potential left them, with forces under the limit, so the outer atoms' moves are unsure.", "The remaining notes are on the crystal's structure and ground state.", "The ground state's Fermi level lies about 0.1 eV below a gap of about 0.7 eV, with 1 hole between them for every 13 atoms."]}, "run_times": {"this_property": ["The learned potential PET-OMat, first guess at the structure, which DFT may not use (13 atoms): 10 s on 4 vCPUs (AMD EPYC).", "The learned potential PET-OMat, screening and relaxations of candidate slabs, 3 runs (at most 96 atoms): from 53 s (1 face) to 2.0 min (7 faces) on 16 vCPUs, summing to 4.0 min.", "r²SCAN relaxation in a fixed cell, 3 runs (spin-polarised, cell with vacuum): from 50 s (26 atoms, 25 k-points, 6 steps) to 5.5 min (52 atoms, 15 k-points, 7 steps) on 16 vCPUs (AMD EPYC), summing to 7.2 min.", "r²SCAN single point, 6 runs (spin-polarised): from 59 s (26 atoms, 64 k-points, cell with vacuum) to 5.0 min (52 atoms, 64 k-points, cell with vacuum) on 16 vCPUs (AMD EPYC), summing to 14 min.", "Together these used 6.8 vCPU-hours.", "These runs were for 3 cuts of its faces together."]}}